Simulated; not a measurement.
{"formula": "Sb2Se3", "space_group": "Pnma", "property": "an insulator's band gap by Slater's half-occupation idea, a semilocal stand-in for GW", "method": {"name": "the DFT-1/2 method, starting from the crystal as relaxed in r²SCAN+rVV10", "program": "VASP 6.6.1; Quantum ESPRESSO 7.5 for the free atoms' tabulated potentials", "run_in": "PBEsol-1/2", "in_general": "Ferreira, Marques and Teles's method (2008) adds to PBEsol the change in an atom's potential on losing half an electron, cut off to give the widest gap. It is self-consistent, without spin–orbit coupling. Against Tran and Blaha's measured gaps (2017), ours average 0.3 eV too wide for 32 semiconductors (at worst 1.0), and too narrow for five wide-gap oxides (0.5), seven wide-gap halides (1.0), and copper(I) oxide and halides (0.9). Quantum ESPRESSO's atomic code gives that change in the potential, and VASP the levels. Our own scripts trim the change, add it to the PAW data, choose the shells and radii, and find the band edges.", "caveats": ["Its base functional and its rule for d shells were kept here partly because the alternatives overshot measured gaps further, and this crystal may have been among those compared."]}, "notes": ["In plain PBEsol, the valence top's projection on the atoms' orbitals is 77% Se p and 14% Sb s. Half an electron was taken from Se 4p."], "caution": "Some of these results are doubtful; see the notes after them.", "structure": {"cell": {"a": 12.01, "b": 3.989, "c": 11.599}, "sites": [["Sb", "4c", 0.0302, 0.25, 0.1708], ["Sb", "4c", 0.3551, 0.25, 0.9615], ["Se", "4c", 0.053, 0.25, 0.6287], ["Se", "4c", 0.2105, 0.25, 0.306], ["Se", "4c", 0.372, 0.25, 0.5541]], "relaxed_in": "r²SCAN+rVV10", "starting_structure": "a measured one from the Crystallography Open Database"}, "values": {"band_gap_in_PBEsol-1/2_in_eV": 1.72, "excess_of_the_least_direct_gap_over_the_band_gap_in_PBEsol-1/2_in_eV": 0.09}, "notes_on_the_results": {"notes": ["Band gap in PBEsol-1/2, by VASP, on the structure that r²SCAN+rVV10 gave: 1.72 eV, indirect, from the zone-boundary point k = (0.5, 0, 0) to a point near k = (0, 0, 0.33). The least direct gap is 1.81 eV, at a point near k = (0, 0, 0.22). Here k is in the reciprocal axes of the conventional cell.", "The radius was scanned on a coarser k-mesh, where plain PBEsol gives a gap of 0.83 eV. With Se 4p's potential cut off at 1.66, 1.94 and 2.27 Å, the gap is 1.66, 1.76 and 1.55 eV, so 1.88 Å was taken, at the peak of a curve through those.", "With the correction, the projection is 71% Se p and 21% Sb s at the valence top, and 63% Sb p, 14% Se s and 12% Se p at the conduction bottom. The tin and lead chalcogenides that we tested have such a top too, and their gaps came out too wide by about 0.6 eV or more, partly for want of spin–orbit coupling.", "Band gap in r²SCAN+rVV10 itself, by our DFT code in the ground state: 1.11 eV, indirect, from a point near k = (0, 0, 0.18) to a point near k = (0, 0, 0.33)."], "on_the_method": {"caveats": ["With the correction, the projection is 71% Se p and 21% Sb s at the valence top, and 63% Sb p, 14% Se s and 12% Se p at the conduction bottom. The tin and lead chalcogenides that we tested have such a top too, and their gaps came out too wide by about 0.6 eV or more, partly for want of spin–orbit coupling."]}}, "run_times": {"this_calculation": ["VASP, PBEsol-1/2 ground state and band-edge search, with the coarser runs that choose the correction (20 atoms, 20 k-points): 24 min on 16 vCPUs (AMD EPYC)."]}}